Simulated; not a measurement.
{"formula": "CaNiRh2C", "space_group": "P4/mmm", "property": "relaxed structure and formation energy", "method": {"name": "r²SCAN", "program": "dft", "known_error": "On alloys and other crystals with few anions or none in our tests, it missed measured formation enthalpies by 0.05 eV per atom and volumes by 1.5% on average. Its competing phases and elements may have used any of our builds. Put on one zero, their energies agreed within 0.13 meV per atom in nine of ten, but about one magnetic run in fifty ended in another state."}, "notes": ["A learned potential took the relaxation's first steps, and DFT finished it. No distortion of lower symmetry was looked for, except any that an order of spins or orbitals brings, so the crystal may be unstable against one.", "The hull is built from a list of measured and predicted phases of these elements, in the same method. Most of those were relaxed by a learned potential and then loosely by DFT, which in a few left the potential's cell as it was.", "In our tests the cohesive energies of 22 transition metals missed by 0.4 eV per atom on average, and a compound carries its elements' errors in proportion.", "The states at the Fermi level are averaged over about 0.1 eV.", "Our list of phases has no other structure of this formula, so none was compared."], "structure": {"cell": {"a": 4.133, "c": 3.914}, "sites": [["Ca", "1a", 0, 0, 0], ["Ni", "1c", 0.5, 0.5, 0], ["Rh", "2e", 0, 0.5, 0.5], ["C", "1d", 0.5, 0.5, 0.5]], "relaxed_in": "r²SCAN", "before_relaxation": {"source": "a calculated one from the Alexandria database", "space_group": "P4/mmm", "cell": {"a": 4.17, "c": 3.953}, "sites": [["Ca", "1a", 0, 0, 0], ["Ni", "1c", 0.5, 0.5, 0], ["Rh", "2e", 0, 0.5, 0.5], ["C", "1d", 0.5, 0.5, 0.5]]}}, "values": {"formation_energy_eV_per_atom": -0.229, "energy_above_hull_meV_per_atom": 40, "cohesive_energy_eV_per_atom": 5.27, "band_gap_eV": 0.0, "states_at_fermi_level_per_eV_per_atom": 0.13, "unenhanced_sommerfeld_coefficient_mJ_per_K2_per_mol_of_atoms": 0.31, "density_g_per_cm3": 7.86, "volume_Å3_per_atom": 13.37, "magnetic_order": "none", "dimensions_of_bonding": 3, "is_polar": false, "nearest_neighbours_Å": {"Ni–C": 1.96, "Rh–C": 2.07, "Ca–Rh": 2.85}, "neighbours": {"Ca": "8 Rh at 2.85 Å and 4 Ni at 2.92 Å [cuboctahedron]", "Ni": "2 C at 1.96 Å (180° apart), 8 Rh at 2.85 Å and 4 Ca at 2.92 Å", "Rh": "2 C at 2.07 Å (180° apart), 4 Ca at 2.85 Å, 4 Ni at 2.85 Å and 4 Rh at 2.92 Å", "C": "2 Ni at 1.96 Å and 4 Rh at 2.07 Å [CNi₂Rh₄ octahedron]"}, "shortest_distances_of_other_pairs_Å": {"Ca–Ca": 3.91, "Ni–Ni": 3.91}, "lowest_mixture_of_other_formulas": [{"formula": "CaRh2", "space_group": "P6_3/mmc", "share_of_atoms": 0.6, "formation_energy_eV_per_atom": -0.448, "structure_is_by_analogy": true}, {"formula": "C", "share_of_atoms": 0.2}, {"formula": "Ni", "share_of_atoms": 0.2}], "energy_above_that_mixture_meV_per_atom": 40}, "notes_on_the_results": {"notes": ["The formation energy is relative to fcc Ca, ferromagnetic fcc Ni, fcc Rh and graphite.", "No lower state came from starting with parallel or opposed spins.", "Its electrons could fill whole bands, but these overlap the next by at least 1.42 eV."]}, "run_times": {"relaxation_and_ground_state": ["The learned potential PET-OMat, first guess at the structure, which DFT may not use (5 atoms): 9 s on 4 vCPUs (AMD EPYC).", "r²SCAN single point, 10 runs: from 6 s (5 atoms, 128 k-points, spin-polarised) to 21 s (10 atoms, 216 k-points, spin-polarised, light settings) on 4 vCPUs (AMD EPYC), summing to 1.9 min.", "r²SCAN relaxation (5 atoms, 588 k-points, 6 steps): 12 s on 4 vCPUs (AMD EPYC).", "r²SCAN single point with band energies (5 atoms, 640 k-points, bands at 291 k-points): 9 s on 4 vCPUs (AMD EPYC).", "Together these used 9.5 vCPU-minutes."]}}